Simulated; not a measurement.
{"formula": "Ti2CoZn", "space_group": "P4/mmm", "property": "magnetic ground state among collinear orders", "method": {"name": "r²SCAN", "program": "dft", "known_error": "On metals of V to Ni other than oxides and halides in our tests, it told rightly whether a magnet has a net moment or is an antiferromagnet in 82 of 96, made strong magnets' net moments 14% too large on average, and gave moments to 13 of 22 that have no magnetic order. Its competing phases and elements may have used any of our builds. Put on one zero, their energies agreed within 0.13 meV per atom in nine of ten, but about one magnetic run in fifty ended in another state."}, "notes": ["The moments are spins alone, and a site's is that within a sphere whose radius is about 0.4 of its atom's shortest bond.", "r²SCAN puts the magnetic metals Cr, Fe and Co too low in energy beside many of their compounds, so one that has been made can seem unstable, most of all where that element is among its competing phases.", "Plain r²SCAN's moments in the antiferromagnetic metals that we tested were about right where the measured ones are large, but 1 to 2 μB too high where those are about 2 μB or less. Plain r²SCAN also gives moments, small or large, to many metals that have no magnetic order."], "caution": "Some of these results are doubtful; see the notes after them.", "structure": {"cell": {"a": 3.025, "c": 6.277}, "sites": [["Ti", "2g", 0, 0, 0.2341], ["Co", "1c", 0.5, 0.5, 0], ["Zn", "1d", 0.5, 0.5, 0.5]], "relaxed_in": "r²SCAN", "starting_structure": "a calculated one from the Open Quantum Materials Database"}, "values": {"magnetic_order": "antiferromagnetic", "kind_of_order_is_decided_in_this_method": true, "net_moment_μB_per_formula_unit": 0.0, "site_moments_μB": {"Ti": [0.33, -0.33], "Co": [1.43, -1.43]}, "list_of_orders": [{"order": "the ground state's order (spins opposed in none of the Co–Co pairs at 3.04 Å, none at 4.30 Å and all at 6.21 Å)", "energy_meV_per_magnetic_atom": -23}, {"order": "parallel spins", "energy_meV_per_magnetic_atom": 0}, {"order": "spins opposed in half of the Co–Co pairs at 3.04 Å, all at 4.30 Å and all at 6.21 Å", "energy_meV_per_magnetic_atom": 15.1}, {"order": "spins opposed in half of the Co–Co pairs at 3.04 Å, all at 4.30 Å and none at 6.21 Å", "energy_meV_per_magnetic_atom": 23}, {"order": "spins opposed in all of the Co–Co pairs at 3.04 Å, none at 4.30 Å and all at 6.21 Å", "energy_meV_per_magnetic_atom": 38}]}, "ground_state": {"method": "r²SCAN", "program": "dft", "energy_above_hull_meV_per_atom": 39}, "notes_on_the_results": {"notes": ["By their coarse meshes of k-points, the list's energies can be several meV off.", "Spins are parallel out to 6.05 Å, and opposed in all of the Co–Co pairs at 6.28 Å and in none at 6.76 Å. The spins form alternating (001) layers, 6.3 Å apart.", "This is the lowest state found from eight collinear starts. The list's distances and energies, per Co, are from rougher runs with fewer k-points, on the structure relaxed from parallel spins. With the two compared states relaxed and with the full k-points, this state lies 26 meV per Co below parallel spins. The list leaves out further states, from +40 up."]}}